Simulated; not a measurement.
{"formula": "Sr2MgOsO6", "space_group": "I4/m", "property": "shifts of the vibrations at Γ with pressure", "method": {"name": "harmonic modes at Γ, from force constants by displacements in r²SCAN, in cells with 2% less and more volume, with the shape and atoms relaxed, in the same magnetic order", "program": "The DFT code, with our own scripts for the modes and their slopes", "known_error": "In our only test on a metal, Sb, the slope was nearly twice the measured one, while in 14 insulators without moments, half of 62 measured slopes, all under 10 cm⁻¹ per GPa, were met within 0.4."}, "notes": ["A Grüneisen parameter is −d ln ν/d ln V, and a slope is that times the frequency over the bulk modulus, both at zero pressure and 0 K.", "Under 50 cm⁻¹ neither a Grüneisen parameter nor a slope counts as a value, since a small error in the forces can change them much.", "In our tests, two codes' Grüneisen parameters differed by up to 0.15 for lines above 170 cm⁻¹, and mostly by up to 0.4 for those from 90 to 150, and none under 90 was compared. For a line near 90 cm⁻¹ that pressure softens fast, they were −5.9 and −4.4.", "In our tests on 20 non-magnetic metals in r²SCAN, 1.5 times the k-points along each axis changed the highest line's Grüneisen parameter by 3% or less in 18, and by 10 and 14% in the other two.", "The k-points can move a metal's low modes far: in our tests a denser mesh raised one by half in one metal, and made a large imaginary one real in another.", "The values leave out spin–orbit coupling.", "The remaining notes are on the crystal's structure and ground state.", "Without a U, r²SCAN can turn an insulating oxide or halide with moments into a metal.", "The magnetic orders were compared without spin–orbit coupling, which is strong on Os, and can change which is lowest.", "r²SCAN can give a metal moments that are too large, or that the real one lacks, and can choose the wrong order."], "caution": "Some of these results are doubtful; see the notes after them.", "structure": {"cell": {"a": 5.548, "c": 7.934}, "sites": [["Sr", "4d", 0, 0.5, 0.25], ["Mg", "2a", 0, 0, 0], ["Os", "2b", 0, 0, 0.5], ["O", "4e", 0, 0, 0.258], ["O", "8h", 0.2286, 0.2873, 0]], "relaxed_in": "r²SCAN", "starting_structure": "a calculated one from the Materials Project"}, "values": {"highest_mode_slope_cm-1_per_GPa": 6.2, "highest_mode_gruneisen_parameter": 1.11, "least_gruneisen_parameter_of_modes_from_50_cm-1": 0.66, "modes": [{"frequency_cm-1": 33, "symmetry": "Eg", "allowed_in": "Raman", "gruneisen_parameter": null, "slope_cm-1_per_GPa": null, "kinetic_energy_and_motion": "O 98%"}, {"frequency_cm-1": 129, "symmetry": "Eu", "allowed_in": "infrared", "gruneisen_parameter": 3.2, "slope_cm-1_per_GPa": 2.8, "kinetic_energy_and_motion": "Sr 63%, Os 23%"}, {"frequency_cm-1": 131, "symmetry": "Ag", "allowed_in": "Raman", "gruneisen_parameter": 1.6, "slope_cm-1_per_GPa": 1.4, "kinetic_energy_and_motion": "O 100%"}, {"frequency_cm-1": 134, "symmetry": "Eg", "allowed_in": "Raman", "gruneisen_parameter": 2.4, "slope_cm-1_per_GPa": 2.2, "kinetic_energy_and_motion": "Sr 97%"}, {"frequency_cm-1": 139, "symmetry": "Bg", "allowed_in": "Raman", "gruneisen_parameter": 2.4, "slope_cm-1_per_GPa": 2.3, "kinetic_energy_and_motion": "Sr 100%"}, {"frequency_cm-1": 144, "symmetry": "Au", "allowed_in": "infrared", "gruneisen_parameter": 2.9, "slope_cm-1_per_GPa": 2.9, "kinetic_energy_and_motion": "Sr 63%, Os 25%"}, {"frequency_cm-1": 279, "symmetry": "Eu", "allowed_in": "infrared", "gruneisen_parameter": 0.87, "slope_cm-1_per_GPa": 1.7, "kinetic_energy_and_motion": "O 99%"}, {"frequency_cm-1": 291, "symmetry": "Bu", "allowed_in": "neither Raman nor infrared", "gruneisen_parameter": 0.93, "slope_cm-1_per_GPa": 1.9, "kinetic_energy_and_motion": "O 100%"}, {"frequency_cm-1": 332, "symmetry": "Eu", "allowed_in": "infrared", "gruneisen_parameter": 0.87, "slope_cm-1_per_GPa": 2.0, "kinetic_energy_and_motion": "O 63%, Mg 19%, Os 18%"}, {"frequency_cm-1": 335, "symmetry": "Au", "allowed_in": "infrared", "gruneisen_parameter": 1.2, "slope_cm-1_per_GPa": 2.8, "kinetic_energy_and_motion": "O 59%, Mg 31%"}, {"frequency_cm-1": 362, "symmetry": "Au", "allowed_in": "infrared", "gruneisen_parameter": 1.55, "slope_cm-1_per_GPa": 3.9, "kinetic_energy_and_motion": "Mg 63%, Os 22%, O 16%"}, {"frequency_cm-1": 373, "symmetry": "Eu", "allowed_in": "infrared", "gruneisen_parameter": 1.98, "slope_cm-1_per_GPa": 5.1, "kinetic_energy_and_motion": "Mg 74%; stretches Mg–O"}, {"frequency_cm-1": 406, "symmetry": "Eg", "allowed_in": "Raman", "gruneisen_parameter": 0.66, "slope_cm-1_per_GPa": 1.9, "kinetic_energy_and_motion": "O 100%"}, {"frequency_cm-1": 413, "symmetry": "Bg", "allowed_in": "Raman", "gruneisen_parameter": 0.67, "slope_cm-1_per_GPa": 1.9, "kinetic_energy_and_motion": "O 100%"}, {"frequency_cm-1": 577, "symmetry": "Ag", "allowed_in": "Raman", "gruneisen_parameter": 1.96, "slope_cm-1_per_GPa": 7.8, "kinetic_energy_and_motion": "O 100%; stretches Os–O and Mg–O"}, {"frequency_cm-1": 585, "symmetry": "Bg", "allowed_in": "Raman", "gruneisen_parameter": 1.95, "slope_cm-1_per_GPa": 7.9, "kinetic_energy_and_motion": "O 100%; stretches Os–O and Mg–O"}, {"frequency_cm-1": 653, "symmetry": "Au", "allowed_in": "infrared", "gruneisen_parameter": 1.5, "slope_cm-1_per_GPa": 6.8, "kinetic_energy_and_motion": "O 95%; stretches Os–O and Mg–O"}, {"frequency_cm-1": 658, "symmetry": "Eu", "allowed_in": "infrared", "gruneisen_parameter": 1.59, "slope_cm-1_per_GPa": 7.2, "kinetic_energy_and_motion": "O 94%; stretches Os–O and Mg–O"}, {"frequency_cm-1": 818, "symmetry": "Ag", "allowed_in": "Raman", "gruneisen_parameter": 1.11, "slope_cm-1_per_GPa": 6.2, "kinetic_energy_and_motion": "O 100%; stretches Os–O and Mg–O"}], "bulk_modulus_GPa": 145, "percent_change_of_axes_for_1_percent_of_volume": {"a": 0.34, "c": 0.31}}, "ground_state": {"method": "r²SCAN", "program": "dft", "energy_above_hull_meV_per_atom": 0, "magnetic_order": "ferromagnetic"}, "notes_on_the_results": {"notes": ["If it's really a metal, free electrons largely hide the infrared lines.", "A separate calculation of its harmonic spectrum, by frozen waves, found no imaginary mode at its own wavevectors.", "The remaining notes are on the crystal's structure and ground state.", "The Os ions lie on a symmetry axis and, by a rough count from the net moment, may have their d level partly filled. Uniform strains that split it led to no clearly lower state, but no run started from a Jahn–Teller distortion that alternates from ion to ion. So r²SCAN could have missed a gap that needs such a distortion, or an order of the orbitals or charges."]}, "run_times": {"this_property": ["r²SCAN relaxation in a fixed cell, 7 runs (10 atoms, 9×9×9 k-mesh, spin-polarised): from 16 s (2 steps) to 22 s (3 steps) on 16 vCPUs (AMD EPYC), summing to 2.3 min.", "r²SCAN finite-difference Γ-point phonons with their ground state, 3 runs (10 atoms, 9×9×9 k-mesh, spin-polarised): 9.9 to 13 min each on 16 vCPUs (Intel Xeon), summing to 34 min.", "Together these used 9.8 vCPU-hours."]}}